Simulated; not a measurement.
{"formula": "Rb2Nb3Cl9", "space_group": "C2/m", "property": "band gap", "method": {"name": "HSE06, without phonons or spin–orbit coupling, but for the values that name the coupling", "program": "dft", "known_error": "We have no test on such crystals, and in our tests on other compounds of early transition metals HSE06 was usually wider than the measured gap, mostly an edge of absorption, by 0.4 to 1.0 eV."}, "notes": ["Coordinates of k are in the reciprocal axes of the conventional cell."], "values": {"band_gap_eV": 1.54, "gap_type": "indirect", "valence_top_at": "zone-boundary point k = (0, 0, 0.5)", "conduction_bottom_at": "Γ", "least_direct_gap_eV": 1.59, "least_direct_gap_at": "Γ", "band_gap_with_spin_orbit_eV": 1.53}, "structure": {"cell": {"a": 10.658, "b": 16.055, "c": 9.654, "beta": 117.75}, "sites": [["Rb", "8j", 0.0988, 0.1551, 0.322], ["Nb", "4i", 0.3973, 0, 0.1376], ["Nb", "8j", 0.1367, 0.4091, 0.1413], ["Cl", "4g", 0, 0.2849, 0], ["Cl", "4i", 0.1738, 0, 0.6653], ["Cl", "4i", 0.2683, 0, 0.3039], ["Cl", "8j", 0.0399, 0.3918, 0.3262], ["Cl", "8j", 0.1914, 0.2056, 0.681], ["Cl", "8j", 0.218, 0.1083, 0.9953]], "relaxed_in": "r²SCAN+rVV10", "starting_structure": "a calculated one from the Materials Project"}, "ground_state": {"method": "r²SCAN+rVV10", "program": "dft", "energy_above_hull_meV_per_atom": 0, "band_gap_eV": 1.19, "magnetic_order": "none"}, "notes_on_the_results": {"notes": ["The gap with spin–orbit coupling is HSE06's, less the 0.01 eV that the coupling takes from the gap in r²SCAN on this structure."]}, "run_times": {"this_property": ["HSE06 single point with band energies (28 atoms, 20 k-points, bands at 3 k-points): 38 s on 32 vCPUs (AMD EPYC).", "r²SCAN single point, 2 runs (28 atoms): 19 s (16 k-points) and 29 s (60 k-points) on 4 vCPUs.", "r²SCAN single point with band energies (28 atoms, 16 k-points, bands at 57 k-points): 32 s on 4 vCPUs (AMD EPYC 9R45).", "r²SCAN single point with band energies (28 atoms, 16 k-points, bands at 27 k-points): 14 s on 16 vCPUs (Intel Xeon).", "r²SCAN+SOC single point with band energies (28 atoms, 16 k-points, with a search for the band edges over many further k-points): 44 s on 16 vCPUs (AMD EPYC).", "Together these used 41 vCPU-minutes.", "Of these, the runs added for a study of the band edges with spin–orbit coupling (methods run: r²SCAN, r²SCAN+SOC) used 21 vCPU-minutes.", "A calculation may also rest on runs that weren't added for it."]}}